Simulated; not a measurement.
{"formula": "Y4NiGa3", "space_group": "Pmm2", "property": "Bader charges", "method": {"name": "r²SCAN, with Bader's analysis of the density", "program": "our DFT code", "known_error": "In our tests on over 100 crystals, our DFT code's and VASP's mean charges of an element differed by 0.01 e in the median, and by about 0.3 e at most, in perchlorates, where our DFT code's match a calculation with all the electrons."}, "notes": ["A Bader charge is not an oxidation state: in a salt it's usually smaller, and in an alloy it also counts how the atoms share the space.", "Our own script averages the atoms' charges, and gives any maximum of the density on a bond between two like atoms of a non-metal or metalloid to those atoms.", "Electrons between the atoms, as in an electride, count as an atom's unless the density has a maximum there."], "caution": "The crystal's structure or ground state is in some doubt; see the notes after the results.", "values": {"mean_charges_e": {"Y": 1.54, "Ni": -1.63, "Ga": -1.51}, "mean_basin_volumes_Å3": {"Y": 17.9, "Ni": 26.0, "Ga": 28.7}}, "structure": {"cell": {"a": 4.149, "b": 4.168, "c": 10.628}, "sites": [["Y", "1a", 0, 0, 0], ["Y", "1b", 0, 0.5, 0.2982], ["Y", "1c", 0.5, 0, 0.5245], ["Y", "1d", 0.5, 0.5, 0.7929], ["Ni", "1a", 0, 0, 0.7178], ["Ga", "1b", 0, 0.5, 0.588], ["Ga", "1c", 0.5, 0, 0.2283], ["Ga", "1d", 0.5, 0.5, 0.0796]], "relaxed_in": "r²SCAN", "starting_structure": "a calculated one from the Alexandria database"}, "ground_state": {"method": "r²SCAN", "program": "our DFT code", "energy_above_hull_meV_per_atom": 47, "magnetic_order": "ferromagnetic"}, "notes_on_the_results": {"notes": ["The remaining notes are on the crystal's structure and ground state.", "DFT often gives a metal weak moments that the real one lacks, so this one's may not be real."]}, "run_times": {"this_property": ["Our DFT code, r²SCAN single point with Bader charges (8 atoms, 486 k-points, spin-polarised): 88 s on 16 vCPUs (AMD EPYC)."]}}